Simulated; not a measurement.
{"formula": "Nb12Ge3As", "space_group": "Pmmm", "property": "Bader charges", "method": {"name": "r²SCAN, with Bader's analysis of the density", "program": "our DFT code", "known_error": "In our tests on over 100 crystals, our DFT code's and VASP's mean charges of an element differed by 0.01 e in the median, and by about 0.3 e at most, in perchlorates, where our DFT code's match a calculation with all the electrons."}, "notes": ["A Bader charge is not an oxidation state: in a salt it's usually smaller, and in an alloy it also counts how the atoms share the space.", "Our own script averages the atoms' charges, and gives any maximum of the density on a bond between two like atoms of a non-metal or metalloid to those atoms.", "Electrons between the atoms, as in an electride, count as an atom's unless the density has a maximum there."], "values": {"mean_charges_e": {"Nb": 0.4, "Ge": -1.16, "As": -1.3}, "mean_basin_volumes_Å3": {"Nb": 16.2, "Ge": 19.1, "As": 19.8}}, "structure": {"cell": {"a": 5.141, "b": 5.146, "c": 10.278}, "sites": [["Nb", "2m", 0, 0.2528, 0], ["Nb", "2n", 0, 0.2502, 0.5], ["Nb", "2s", 0.5, 0, 0.1235], ["Nb", "2s", 0.5, 0, 0.3761], ["Nb", "4x", 0.2503, 0.5, 0.2505], ["Ge", "1f", 0.5, 0.5, 0], ["Ge", "2q", 0, 0, 0.2498], ["As", "1h", 0.5, 0.5, 0.5]], "relaxed_in": "r²SCAN", "starting_structure": "a calculated one, made by putting other elements into a structure from the Materials Project or the Crystallography Open Database and relaxing it with the learned potential PET-OMat"}, "ground_state": {"method": "r²SCAN", "program": "our DFT code", "energy_above_hull_meV_per_atom": 56, "magnetic_order": "none"}, "run_times": {"this_property": ["Our DFT code, r²SCAN single point with Bader charges (16 atoms, 320 k-points, spin-polarised): 96 s on 16 vCPUs (AMD EPYC)."]}}